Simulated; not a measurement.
{"formula": "Sr2MgCuZn2", "space_group": "Ibam", "property": "orbital make-up of the electronic states", "method": {"name": "r²SCAN, with Löwdin's projections of the states", "program": "our DFT code", "known_error": "In our tests on 61 crystals, our DFT code and VASP agreed within 0.05 eV on a centre and 1 point on a share nine times in ten, but another choice of orbitals often changes a share by 10 to 60% of itself, and typically moves a centre by 0.1 eV, or by 0.3 for an early metal's d and 0.7 for a metal's p."}, "notes": ["Our DFT code projects the states on free atoms' orbitals, made orthogonal by Löwdin's method, and our own script averages over energy, so counts and shares are approximate.", "A shell's centre is the mean energy of the middle 80% of its filled states, over all its element's atoms, and its marks are the means around their 10% and 90% points. Its count includes its share of the bonds, so a formally empty shell has one too.", "In our tests against measurement (in arXiv:1505.05245 and arXiv:2007.11150), r²SCAN put the d states of Zn and Cd 1.6 to 3.2 eV too high.", "Energies are from the Fermi level, and states are counted down to −12 eV, or −17 for Zn 3d. A shell may have gaps between its marks, so its centre is a mean and needn't be a level. Weight in a distant band can pull a mark far out, and the centre too.", "Densities of states are of both spins, and are converged to about 5%, except beside narrow peaks and in dips. Those at the Fermi level are averaged over about 0.1 eV, so beside a steep edge they take in its tail.", "The empty d shell of Sr is projected on for the shares, and not for the counts.", "The d shell of Sr is wide enough to take in part of the neighbours' states, so its weight at the Fermi level can be too high."], "caution": "Some of these results are doubtful; see the notes after them.", "structure": {"cell": {"a": 7.044, "b": 14.032, "c": 6.362}, "sites": [["Sr", "8j", 0.2152, 0.3348, 0], ["Mg", "4a", 0, 0, 0.25], ["Cu", "4b", 0.5, 0, 0.25], ["Zn", "8j", 0.2224, 0.5841, 0]], "relaxed_in": "r²SCAN", "starting_structure": "a calculated one from the Alexandria database"}, "values": {"filled_shells": {"Cu 3d": {"electrons_per_atom": 9.9, "centre_eV": -3.0, "lower_mark_eV": -3.5, "upper_mark_eV": -2.5}, "Zn 3d": {"electrons_per_atom": 10.0, "centre_eV": -7.31, "lower_mark_eV": -7.4, "upper_mark_eV": -7.2}}, "states_at_the_fermi_level_per_eV_per_atom": 0.53, "mean_states_per_eV_per_atom_in_ranges_from_the_fermi_level": {"−1.5 to 0 eV": 0.47, "−0.3 to 0 eV": 0.51, "0 to 0.3 eV": 0.71, "0 to 1.5 eV": 0.58}, "shares_at_the_fermi_level_percent": {"Sr 4d": 52, "Cu 3d": 3, "the rest": 45}, "states_at_the_fermi_level_per_eV_per_atom_of_its_element": {"Sr 4d": 0.83, "Cu 3d": 0.08, "Zn 3d": 0.005}}, "ground_state": {"method": "r²SCAN", "program": "our DFT code", "energy_above_hull_meV_per_atom": 62, "magnetic_order": "none"}, "notes_on_the_results": {"notes": ["Within 1.5 eV of the Fermi level the density of states, per eV and atom and averaged over about 0.1 eV, is highest (0.74) at +0.25 eV. It stays above half of that from −1.18 to +1.43 eV. Within 1.5 eV of the Fermi level it is lowest (0.35) at −1.25 eV.", "The rest of the states lies in shells that aren't named, such as most elements' outer s, or in no orbital, as between the atoms. At the Fermi level it is so large that the named shells are a poor description. Most metals' empty p shells aren't projected on, so their neighbours' counts and shares take in part of that weight."]}, "run_times": {"this_property": ["Our DFT code, r²SCAN single point with density of states, 2 runs (12 atoms, 6×6×6 k-mesh, 12×12×12 k-mesh for the density of states): 66 to 72 s each on 16 vCPUs (Intel Xeon).", "Of these, the runs added for the analysis of the shells (methods run: r²SCAN) used 19 vCPU-minutes.", "Of these, the runs added for the analysis of the Fermi level (methods run: r²SCAN) used 18 vCPU-minutes.", "A calculation may also rest on runs that weren't added for it."]}}